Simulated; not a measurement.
{"formula": "CsCr5Se8", "space_group": "C2/m", "property": "lattice thermal conductivity", "of": {"temperature_K": 300}, "method": {"name": "the phonons' Boltzmann equation with three-phonon, four-phonon and isotope scattering but none by spins, and wave-like tunnelling between branches, on forces from r²SCAN", "program": "The DFT code, phono3py 4.13 and FourPhonon 1.3, with our own scripts for the force constants", "known_error": "In our test of r²SCAN near 300 K on 44 crystals that are bonded in three dimensions, it lay typically 13% above single crystals' measured values and 50% above polycrystals', and one in ten was off by a factor of 2. None of those was a metal or a magnet, or held hydrogen."}, "notes": ["The crystal is taken as perfectly ordered, and any mixing of its elements on one kind of site, as in a solid solution, would usually lower the conductivity, and greatly if their masses differ widely.", "The conductivity is a mean over directions, for the perfect lattice as it is at 0 K, whether or not that survives to this temperature.", "The forces are those of the ferromagnetic state that was calculated, at 0 K. Heat that the spins carry is left out, and so is their scattering of phonons. That scattering would lower the lattice's part, above all where the spins are disordered. In our test at 300 K, MnF₂, MnO and MnTe, and NiO and Fe₂O₃ with a U, came out at 0.7 to 1.4 times their measured conductivities, but Cr₂O₃ at 3.4 times.", "The strongest bonds set the cubic forces' share, which says little of a loosely held atom.", "The carriers' medians are weighted by the heat that each mode carries, and that of the free path needn't be the product of the other two. These medians follow whichever modes still carry the heat, so more scattering can raise them.", "The carriers' speed along a direction is only its part that way, and the figures that name no direction are of the mean.", "Branches are counted from the lowest at each wavevector.", "The phonons' mesh has 630 wavevectors, and a listed mode's share of the heat is that of all its equivalent wavevectors together. The modes nearest Γ also stand for the longer waves that the mesh misses, so their shares, and those of the lowest frequencies, depend on the mesh.", "Tunnelling between branches is in the conductivity, and is left out of the shares of the heat and of the medians.", "An element's sites are numbered in the order in which the structure lists them.", "The heat capacity and the diffusivity too are the vibrations' alone.", "Wavevectors q are in the reciprocal axes of the conventional cell.", "The remaining notes are on the crystal's structure and ground state.", "r²SCAN can choose the wrong magnetic order, or give one to a crystal that really has none."], "caution": "Some of these results are doubtful; see the notes after them.", "values": {"conductivity_W_per_m_K": 3.5, "conductivity_by_axis_W_per_m_K": {"a": 2.5, "b": 5.7, "c": 2.0}, "principal_conductivities_W_per_m_K": [2.0, 2.7, 5.7], "isotopically_pure_conductivity_W_per_m_K": 3.5, "conductivity_in_100_nm_grains_W_per_m_K": 2.5, "conductivity_by_axis_within_one_100_nm_grain_W_per_m_K": {"a": 1.6, "b": 4.5, "c": 1.2}, "frequency_below_which_heat_is_carried_in_100_nm_grains_cm-1": {"50%": 70, "90%": 131}, "percent_of_heat_by_the_lowest_three_branches_in_100_nm_grains": 39, "lattice_thermal_diffusivity_mm2_per_s": 2.0, "isochoric_heat_capacity_MJ_per_m3_K": 1.74, "heat_carriers": {"median_free_path_nm": 23, "median_speed_km_per_s": 2.0, "median_lifetime_ps": 12, "percent_of_heat_capacity_that_carries_half_the_heat": 1.7}, "heat_carriers_along_the_best_direction": {"median_speed_km_per_s": 1.6, "median_lifetime_ps": 8.7, "percent_of_heat_capacity_that_carries_half_the_heat": 2.6}, "heat_carriers_along_the_worst_direction": {"median_speed_km_per_s": 1.5, "median_lifetime_ps": 22, "percent_of_heat_capacity_that_carries_half_the_heat": 0.26}, "frequency_below_which_heat_is_carried_cm-1": {"50%": 55, "90%": 118}, "percent_of_heat_by_frequency_cm-1": {"0 to 40": 42, "40 to 60": 13, "60 to 80": 15, "80 to 100": 15, "100 to 120": 6, "120 to 140": 3, "140 to 160": 2, "over 160": 4}, "percent_of_heat_by_branch": {"1": 15, "2": 17, "3": 21, "4": 7, "5": 5, "6": 7, "7 to 42": 28}, "modes_that_carry_the_most_heat": [{"branch": 3, "at": "q = (0, 1/15, 0)", "equivalent_wavevectors": 2, "frequency_cm-1": 28, "speed_km_per_s": 4.5, "lifetime_ps": 50, "percent_of_heat": 2.6}, {"branch": 3, "at": "q = (0, 0, 1/7)", "equivalent_wavevectors": 2, "frequency_cm-1": 22, "speed_km_per_s": 4.2, "lifetime_ps": 71, "percent_of_heat": 2.5}, {"branch": 3, "at": "q = (1/3, 0, 0)", "equivalent_wavevectors": 2, "frequency_cm-1": 25, "speed_km_per_s": 4.0, "lifetime_ps": 50, "percent_of_heat": 1.9}, {"branch": 2, "at": "q = (0, 1/15, 1/7)", "equivalent_wavevectors": 4, "frequency_cm-1": 21, "speed_km_per_s": 2.5, "lifetime_ps": 66, "percent_of_heat": 1.7}, {"branch": 3, "at": "q = (1/3, 0, −1/7)", "equivalent_wavevectors": 2, "frequency_cm-1": 26, "speed_km_per_s": 3.8, "lifetime_ps": 48, "percent_of_heat": 1.6}, {"branch": 3, "at": "q = (1/3, 1/15, 0)", "equivalent_wavevectors": 4, "frequency_cm-1": 37, "speed_km_per_s": 4.0, "lifetime_ps": 22, "percent_of_heat": 1.4}, {"branch": 2, "at": "q = (1/3, 1/15, 0)", "equivalent_wavevectors": 4, "frequency_cm-1": 22, "speed_km_per_s": 2.5, "lifetime_ps": 51, "percent_of_heat": 1.4}, {"branch": 3, "at": "q = (1/3, 1/15, −1/7)", "equivalent_wavevectors": 4, "frequency_cm-1": 36, "speed_km_per_s": 3.7, "lifetime_ps": 22, "percent_of_heat": 1.1}], "heat_capacity_weighted_anharmonic_linewidth_percent_of_frequency": 1.4, "cubic_forces_at_classical_thermal_displacements_percent_of_harmonic": 17, "four_phonon_percent_of_heat_carrying_phonons_scattering": 9, "tunnelling_percent_of_conductivity": 4}, "structure": {"cell": {"a": 19.04, "b": 3.693, "c": 9.236, "beta": 104.82}, "sites": [["Cs", "2a", 0, 0, 0], ["Cr", "2d", 0, 0.5, 0.5], ["Cr", "4i", 0.1596, 0, 0.4812], ["Cr", "4i", 0.2049, 0, 0.8342], ["Se", "4i", 0.0758, 0, 0.6515], ["Se", "4i", 0.2608, 0, 0.3422], ["Se", "4i", 0.3279, 0, 0.0123], ["Se", "4i", 0.4122, 0, 0.6656]], "relaxed_in": "r²SCAN", "starting_structure": "a calculated one from the Materials Project"}, "ground_state": {"method": "r²SCAN", "program": "dft", "energy_above_hull_meV_per_atom": 0, "magnetic_order": "ferromagnetic", "kind_of_order_is_decided_in_this_method": false}, "notes_on_the_results": {"notes": ["The force constants were fitted to the forces in 100 randomly displaced supercells, without the long-range forces of Born charges, which couldn't be calculated.", "The direction of the lowest principal value lies 13° from c.", "The conductivity would be 12% higher without four-phonon scattering, and unchanged in the relaxation-time approximation.", "Our own correction for the longest sound waves, which phono3py's mesh samples poorly, gives 10% of the conductivity.", "The grains' walls are taken to scatter every phonon. The conductivity in grains includes 0.15 W/(m K) of tunnelling, which was calculated again with the walls' scattering added to the modes' widths. The values by axis within one grain include tunnelling.", "Tunnelling isn't calculated again for the mean values without four-phonon scattering and with one isotope of each element, but is held at 0.15 W/(m K).", "By the fitted force constants, the lowest optical mode at Γ is 48 cm⁻¹, moving the atoms mostly along a, with 74% of its kinetic energy on Cs and 19% on Se (11% on Se4); and the lowest mode of the waves that double the cell, at q = (0, 0, 1/2), is 28 cm⁻¹, moving the atoms mostly along a, with 72% of its kinetic energy on Se (28% on Se4 and 20% on Se2) and 28% on Cr (15% on Cr2). Under 40 cm⁻¹ the fit can be off by tens of cm⁻¹, and can hide a weak instability. A mode can be low because its atoms are heavy, so these shares needn't show which atom is held most loosely.", "A separate calculation of its harmonic spectrum, by frozen waves, found no imaginary mode at its own wavevectors.", "The remaining notes are on the crystal's structure and ground state.", "The magnetic order is undecided, since the lowest states are too close to rank with confidence.", "The gap depends on the order: in r²SCAN and on the same k-points, another state, with opposed spins and no net moment, has a gap that is 0.42 eV wider.", "Without a U, the gap in r²SCAN of a compound with moments on an open d shell can be several times too narrow."]}, "run_times": {"this_property": ["Drawing of randomly displaced supercells: 2 s on 4 vCPUs (AMD EPYC).", "r²SCAN single point, 104 runs (spin-polarised): from 12 s (42 atoms, 2×2×2 k-mesh) to 3.4 min (70 atoms, 18 k-points) on 16 vCPUs, summing to 73 min.", "PBEsol+U single point, 12 runs (14 atoms, spin-polarised): from 6 s (25 k-points, light settings) to 22 s (36 k-points) on 4 vCPUs, summing to 2.8 min.", "PBEsol+U single point (14 atoms, 360 k-points, spin-polarised): 44 s on 16 vCPUs (Intel Xeon).", "PBEsol+U search for the lowest filling of the orbitals, 2 runs (14 atoms, 10 k-points, spin-polarised, light settings): 7 to 9 s each on 4 vCPUs (AMD EPYC).", "PBEsol+U relaxation, 2 runs (14 atoms, spin-polarised): 13 s (80 k-points, 5 steps) and 13 s (144 k-points, 2 steps) on 16 vCPUs (AMD EPYC).", "PBEsol+U single point with band energies, 4 runs (14 atoms, 360 k-points, spin-polarised): from 17 s (bands at 15 k-points) to 65 s (bands at 225 k-points) on 16 vCPUs, summing to 2.0 min.", "phono3py and FourPhonon, phonon Boltzmann transport with three-phonon scattering and randomly sampled four-phonon processes, after a fit of force constants to given forces (14 atoms, 630 three-phonon q-points): 8.9 min on 16 vCPUs (AMD EPYC).", "Together these used 23 vCPU-hours."]}}